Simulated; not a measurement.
{"formula": "Ca11Al14O32", "space_group": "C2", "property": "point defect", "of": {"defect": "Ca on Al's site", "site": ["Al", "4c", 0.0176, 0.1269, 0.2868]}, "method": {"name": "r²SCAN supercell at one k-point, searched from several starting structures in PBEsol, relaxed in VASP, given its energies by single points in our DFT code, corrected for its size, and set against HSE06's band edges", "program": "VASP 6.6.1 for the supercells' structures, with our DFT code for their energies, our DFT code for the band edges and the permittivity, and pydefect 0.10.1 for the correction", "known_error": "This sort of defect wasn't checked systematically, but donors' levels deeper than 0.1 eV were 0.4 eV from measured ones on average, and anion vacancies' 0.6 eV, and localised holes were up to 0.8 eV too deep; formation energies were 0.5 eV off for Schottky and Frenkel pairs, nearly all in halides, and a like calculation of neutral oxygen vacancies was 0.8 eV off. All those tests but the oxygen vacancies' had VASP's energies for the supercells, and not our DFT code's. The cells weren't relaxed again in our DFT code, which would usually change the energies only slightly. A capture's relaxation and emission peak are more sensitive to that."}, "notes": ["O₂ is taken as no richer than at 1000 K and 1 bar, and all else is at 0 K.", "The remaining notes are on the crystal's structure and ground state.", "The gap in r²SCAN is typically 20 to 30% too narrow, by our tests."], "caution": "Some of these results are doubtful; see the notes after them.", "structure": {"cell": {"a": 16.972, "b": 11.986, "c": 11.945, "beta": 134.74}, "sites": [["Ca", "2a", 0, 0, 0], ["Ca", "2a", 0, 0.4742, 0], ["Ca", "2b", 0, 0.7275, 0.5], ["Ca", "4c", 0.1124, 0.8637, 0.8609], ["Ca", "4c", 0.1338, 0.3558, 0.3882], ["Ca", "4c", 0.2477, 0.1111, 0.6321], ["Ca", "4c", 0.2499, 0.6098, 0.8871], ["Al", "2a", 0, 0.7359, 0], ["Al", "2b", 0, 0.9886, 0.5], ["Al", "4c", 0.017, 0.5936, 0.2498], ["Al", "4c", 0.0176, 0.1269, 0.2868], ["Al", "4c", 0.1255, 0.3592, 0.8735], ["Al", "4c", 0.2263, 0.8772, 0.2124], ["Al", "4c", 0.2325, 0.8434, 0.7496], ["Al", "4c", 0.2492, 0.6098, 0.6251], ["O", "4c", 0.0325, 0.2602, 0.7382], ["O", "4c", 0.0434, 0.4652, 0.8492], ["O", "4c", 0.0556, 0.6449, 0.1548], ["O", "4c", 0.0622, 0.0582, 0.4525], ["O", "4c", 0.0644, 0.6787, 0.748], ["O", "4c", 0.0683, 0.0458, 0.8844], ["O", "4c", 0.0948, 0.8274, 0.034], ["O", "4c", 0.1008, 0.8968, 0.6555], ["O", "4c", 0.1475, 0.5534, 0.436], ["O", "4c", 0.1497, 0.1633, 0.3613], ["O", "4c", 0.1805, 0.4235, 0.2456], ["O", "4c", 0.1918, 0.0145, 0.2232], ["O", "4c", 0.1926, 0.7106, 0.6571], ["O", "4c", 0.2148, 0.4128, 0.8607], ["O", "4c", 0.2174, 0.3052, 0.0659], ["O", "4c", 0.2189, 0.2957, 0.6302]], "relaxed_in": "r²SCAN", "starting_structure": "a calculated one from the Materials Project"}, "values": {"host_band_gap_eV": 4.9, "stable_charges": [0, -1], "further_charges_may_be_stable": true, "transition_levels": [{"charges": "0/-1", "above_valence_band_eV": 2.12, "below_conduction_band_eV": 2.77, "kind": "hole localised at the defect"}], "formation_energy_with_fermi_level_at_valence_band_top_eV": {"0": 2.92, "-1": 5.04}, "formation_energy_with_fermi_level_in_mid_gap_eV": 2.59, "growth_for_these_energies": {"favours_the_defect": "most", "chemical_potentials_from_elements_at_0_K_eV": {"Ca": -5.39, "Al": -6.75}, "in_equilibrium_with": ["the phases into which the crystal would decompose, in its place", "O₂ gas at 1000 K and 1 bar", "solid Ca₅Al₆O₁₄ from the Materials Project"]}, "opposite_growth": {"chemical_potentials_from_elements_at_0_K_eV": {"Ca": -0.94, "Al": -0.07}, "in_equilibrium_with": ["the phases into which the crystal would decompose, in its place", "solid CaAl₂O₄ from the Materials Project", "solid CaAl₂ from the Materials Project"], "adds_to_formation_energy_eV": 2.23}, "unpaired_electrons": {"0": 1, "-1": 0}, "capture_of_a_carrier": {"charge_before": 0, "captures": "electron", "zero_phonon_line_eV": 2.77, "relaxation_energy_eV": 1.22, "mean_phonon_energy_meV": 63, "huang_rhys_factor": 19.3, "classical_barrier_to_nonradiative_capture_eV": 0.49, "emission_peak_if_radiative_eV": 1.55, "emission_width_at_300_K_eV": 0.71}}, "ground_state": {"method": "r²SCAN", "program": "our DFT code", "energy_above_hull_meV_per_atom": 14, "magnetic_order": "none"}, "notes_on_the_results": {"notes": ["Charges from +1 to −1 were calculated, in a supercell of 57 atoms whose images lie 10.4 Å apart. There, at one mean-value k-point, away from Γ, VASP relaxed nine defect structures with PBEsol, and then, with r²SCAN, the best at each charge that the defect held. A relaxation stops, often at its first step in the second functional, once it is predicted to gain under 4 meV more in the first or 8 meV in the second, and that gain is counted. One that runs out of steps may have up to 50 meV left. The size correction (after Kumagai and Oba) uses a static permittivity of 5.8 to 6.3 by axis. Of three sites it is on the one that is lowest at a charge of −1, by 0.74 and 0.90 eV in PBEsol. Its other charges were started only there, and on another site its levels may differ. Of the eight sites that Al has, only three were calculated.", "Aligned by the mean electrostatic potential, HSE06's valence-band top lies 0.75 eV below r²SCAN's, and its conduction-band bottom 0.33 eV above r²SCAN's, whose gap is 3.82 eV with the supercell's settings. Unless it is said below, a deep level stays put while those edges move, so its depth changes by that edge's shift.", "The formation energies and levels are from single points in our DFT code with r²SCAN, at the same k-point, on the structures that VASP relaxed: the perfect cell's and the defect's at charges of +1, 0 and −1, and also as the trapped hole distorts it. The elements' energies are our DFT code's too, as the chemical potentials are. The structures, the spins, the orbitals that decide which states count and the relaxation that follows a capture are VASP's. So are r²SCAN's own gap and band edges above, and the energy by which the perfect crystal traps a carrier, which therefore compares only roughly with the energies here.", "At the level (0/−1) the hole is localised on a single O (one with 1 Al and 2 Ca neighbours). Its energy is taken from the orbital that it empties, in the distorted cell with that orbital filled, since r²SCAN would spread it out, and moves with the valence-band top from r²SCAN to HSE06. It isn't known whether the defect can turn positive, since no starting structure put a second hole into the first one's distortion.", "At a charge of −1, it has 4 O at 2.14 to 2.21 Å, where Al had 4 O at 1.73 to 1.79 Å, and lies 0.4 Å off the site, and 2 O atoms have moved 0.8 Å away from the defect's site. At a charge of 0 the defect has the localised hole. 87% of its orbital is on one O. The O's bond to Al, of 1.68 Å, lengthens by 0.07 Å, and its 2 bonds to Ca, of 2.22 Å, lengthen by between 0.15 and 0.22 Å. The O moves 0.22 Å relative to those neighbours.", "These energies put the crystal 14 meV per atom above its competing phases of other formulas, which is within the functional's error, so it is taken as level with them, which narrows the chemical potentials' range or fixes them.", "At a charge of 0 the defect can capture an electron from the conduction-band bottom, which frees 2.77 eV. The atoms then move, by 2.5 amu^½ Å in mass-weighted distance, and give 1.22 eV to phonons, so the emission peaks at 1.55 eV. Of that relaxation, 0.43 eV is the correction for the cell's size, mostly for the ions' polarisation beyond it. The motion and its forces are only those within the cell. By the forces that set off that motion, the phonons' mean energy is 63 meV, and so the Huang–Rhys factor is 19. That makes the band 0.65 eV wide at half its height in the cold, and 0.71 eV at 300 K. The two states' parabolas cross 0.49 eV up, which is the classical barrier to capture without light. Any error in HSE06's gap passes into these energies. Stiff modes rule the phonons' mean energy, so the Huang–Rhys factor is a lower bound. In our tests in GaN, this method's emission peaks were 0.15 to 0.9 eV too low.", "These further numbers aren't settled. A state at a charge of +1 isn't counted, since this method can't put a further, loosely held hole on the same footing as the trapped first one. If it is counted, then by r²SCAN's own states, at +1, 0 and −1, without the trapped one, (+1/0) lies 0.13 eV above the valence-band top.", "By this method a hole also traps itself in the perfect crystal, by 1.25 eV, so no more than the rest of its depth binds it to the defect.", "Only the nearest neighbours are listed, so longer bonds may be left out. HSE06 often makes so wide a gap too narrow, by a few tenths of an eV or, in the widest, by over 2 eV, so levels may lie further from one edge or both than is given, and one just inside the true gap may be missed. The edges' error also passes into the formation energies of charged states, and of those with a shallow or localised carrier."]}, "run_times": {"this_property": ["Our DFT code, r²SCAN single point (57 atoms, 16 k-points): 16 s on 16 vCPUs (AMD EPYC).", "Our DFT code, r²SCAN single point, 5 runs (57 atoms, 1 k-point): from 10 s to 45 s (both of those: charged cell) on 4 vCPUs (Intel Xeon), summing to 1.9 min.", "Our DFT code, HSE06 single point (57 atoms, 2×2×2 k-mesh): 3.5 min on 32 vCPUs (AMD EPYC).", "Our DFT code, r²SCAN single point with band energies (57 atoms, 3×3×3 k-mesh, bands at 4 k-points): 28 s on 16 vCPUs (AMD EPYC).", "Our DFT code, r²SCAN single point with band energies (57 atoms, 3×3×3 k-mesh, bands at 11 k-points): 88 s on 4 vCPUs (Intel Xeon).", "Our DFT code, r²SCAN DFPT Γ-point phonons, permittivity and Born charges with their ground state (57 atoms, 16 k-points, further k-points of its own for the field's response): 6.4 min on 16 vCPUs (AMD EPYC).", "pydefect, finite-size charge corrections, 19 runs: 1 to 3 s each on 4 vCPUs (AMD EPYC), summing to 39 s.", "Its runs, timed or not, include those on the perfect crystal, and any on an element, but not those behind its hull of competing phases."]}}